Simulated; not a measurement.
{"material": "amorphous Al₂O₃ on 4H-SiC", "family": "amorphous insulators on GaN and silicon carbide", "design": {"channel": "4H-SiC", "host": "Al", "guest": null, "share": 0.5, "nitrogen": 0}, "what": "one periodic stack of amorphous Al₂O₃ and 4H-SiC(0001), with two interfaces", "formula": "Al46C120H24O81Si120", "method": "Quenched from the melt with the learned potential PET-MAD, and partly relaxed in r²SCAN with the channel's inner planes held. The barriers use this stack's line-up, HSE06 edges for the channel, and dielectric-dependent PBE0 edges for the vibrating glass. The channel is two mirrored halves, whose backs are capped with hydrogen and face each other across a gap.", "check_against_measurements": {"summary": "Barriers for holes were compared with 18 photoemission values from three groups, mostly of simple oxides on GaN. A change of insulator within one group's values was 0.63 eV off, against 1.03 eV for predicting no change, but among the metal oxides alone it was hardly better than predicting no change. Barriers for electrons failed the same check (1.6 eV off, no better than no change), and oxynitrides, the interface's own dipole and the other properties are unchecked.", "properties": {"barrier for holes": {"bar": "missed, with an error in a change of 0.63 eV, where 0.5 was allowed and predicting no change gives 1.03", "least_change_taken_as_resolved": "0.65 eV"}}, "failed": {"barrier for electrons": "an error in a change of 1.63 eV, against a bar of 0.50 and 1.60 for predicting no change"}}, "caveats": ["The hybrid's gaps of these glasses can miss those of real films by about 2 eV either way. Silica's is 9.9 eV against a measured 8.9 (Afanas'ev and Stesmans, 2000), and MgO's barriers on GaN are 2.3 eV for holes and 0.1 for electrons, against a measured 1.2 and 2.8 (Supardan and colleagues, 2019)."], "caution": "Some of these results are doubtful; see the notes after them.", "against_photoemission": "In this design's mean, the insulator's conduction edge over the channel's valence edge is 1.18 eV below one group's measured value, and the barrier for holes is 1.21 eV above one group's measured value.", "quench_ps": 13.8, "barriers_ev": {"electrons": null, "holes": null}, "r2scan_gap_at_one_k_point_ev": 1.993, "largest_force_left_ev_angstrom": 0.136, "structure_from_learned_potential": {"lattice_angstrom": [[9.228, 5.328, 0.0], [-9.228, 5.328, 0.0], [0.0, 0.0, 44.672]], "sites_fractional": [["Si", 0.0019, 0.5022, 0.6146], ["Si", 0.166, 0.8384, 0.6143], ["Si", 0.9956, 0.9987, 0.6154], ["Si", 0.1724, 0.3394, 0.6134], ["Si", 0.3335, 0.6681, 0.6118], ["Si", 0.3342, 0.1699, 0.6134], ["Si", 0.5032, 0.5079, 0.6142], ["Si", 0.6618, 0.8385, 0.6148], ["Si", 0.4959, 0.0015, 0.6119], ["Si", 0.6737, 0.3354, 0.6143], ["Si", 0.8339, 0.6677, 0.6151], ["Si", 0.8352, 0.1676, 0.6155], ["C", 0.1659, 0.6692, 0.6001], ["C", 0.3322, 0.004, 0.5986], ["C", 0.1657, 0.1684, 0.6006], ["C", 0.3351, 0.5024, 0.5984], ["C", 0.4973, 0.8359, 0.5982], ["C", 0.5045, 0.3376, 0.6011], ["C", 0.6695, 0.6731, 0.6006], ["C", 0.8322, 0.0022, 0.6004], ["C", 0.6682, 0.1669, 0.6002], ["C", 0.8358, 0.5021, 0.5996], ["C", 0.9986, 0.8348, 0.6002], ["C", 0.002, 0.3349, 0.6008], ["Si", 0.166, 0.667, 0.5575], ["Si", 0.3328, 0.0005, 0.5568], ["Si", 0.1661, 0.1666, 0.5576], ["Si", 0.3336, 0.5002, 0.5567], ["Si", 0.4997, 0.8337, 0.5567], ["Si", 0.5012, 0.3343, 0.5578], ["Si", 0.6675, 0.6681, 0.5579], ["Si", 0.833, 0.0002, 0.5578], ["Si", 0.6673, 0.1667, 0.5574], ["Si", 0.8338, 0.5005, 0.5575], ["Si", 0.9993, 0.8334, 0.5578], ["Si", 0.0002, 0.3334, 0.5577], ["C", 0.1667, 0.5, 0.5431], ["C", 0.3333, 0.8333, 0.5431], ["C", 0.1667, 1.0, 0.5431], ["C", 0.3333, 0.3333, 0.5431], ["C", 0.5, 0.6667, 0.5431], ["C", 0.5, 0.1667, 0.5431], ["C", 0.6667, 0.5, 0.5431], ["C", 0.8333, 0.8333, 0.5431], ["C", 0.6667, 1.0, 0.5431], ["C", 0.8333, 0.3333, 0.5431], ["C", 0.0, 0.6667, 0.5431], ["C", 0.0, 0.1667, 0.5431], ["Si", 0.1667, 0.5, 0.5007], ["Si", 0.3333, 0.8333, 0.5007], ["Si", 0.1667, 1.0, 0.5007], ["Si", 0.3333, 0.3333, 0.5007], ["Si", 0.5, 0.6667, 0.5007], ["Si", 0.5, 0.1667, 0.5007], ["Si", 0.6667, 0.5, 0.5007], ["Si", 0.8333, 0.8333, 0.5007], ["Si", 0.6667, 1.0, 0.5007], ["Si", 0.8333, 0.3333, 0.5007], ["Si", 0.0, 0.6667, 0.5007], ["Si", 0.0, 0.1667, 0.5007], ["C", 0.1667, 0.6667, 0.4866], ["C", 0.3333, 0.0, 0.4866], ["C", 0.1667, 0.1667, 0.4866], ["C", 0.3333, 0.5, 0.4866], ["C", 0.5, 0.8333, 0.4866], ["C", 0.5, 0.3333, 0.4866], ["C", 0.6667, 0.6667, 0.4866], ["C", 0.8333, 0.0, 0.4866], ["C", 0.6667, 0.1667, 0.4866], ["C", 0.8333, 0.5, 0.4866], ["C", 0.0, 0.8333, 0.4866], ["C", 0.0, 0.3333, 0.4866], ["Si", 0.1667, 0.6667, 0.4444], ["Si", 0.3333, 0.0, 0.4444], ["Si", 0.1667, 0.1667, 0.4444], ["Si", 0.3333, 0.5, 0.4444], ["Si", 0.5, 0.8333, 0.4444], ["Si", 0.5, 0.3333, 0.4444], ["Si", 0.6667, 0.6667, 0.4444], ["Si", 0.8333, 0.0, 0.4444], ["Si", 0.6667, 0.1667, 0.4444], ["Si", 0.8333, 0.5, 0.4444], ["Si", 0.0, 0.8333, 0.4444], ["Si", 0.0, 0.3333, 0.4444], ["C", 1.0, 0.5, 0.4304], ["C", 0.1667, 0.8333, 0.4304], ["C", 0.0, 0.0, 0.4304], ["C", 0.1667, 0.3333, 0.4304], ["C", 0.3333, 0.6667, 0.4304], ["C", 0.3333, 0.1667, 0.4304], ["C", 0.5, 0.5, 0.4304], ["C", 0.6667, 0.8333, 0.4304], ["C", 0.5, 1.0, 0.4304], ["C", 0.6667, 0.3333, 0.4304], ["C", 0.8333, 0.6667, 0.4304], ["C", 0.8333, 0.1667, 0.4304], ["Si", 1.0, 0.5, 0.388], ["Si", 0.1667, 0.8333, 0.388], ["Si", 0.0, 0.0, 0.388], ["Si", 0.1667, 0.3333, 0.388], ["Si", 0.3333, 0.6667, 0.388], ["Si", 0.3333, 0.1667, 0.388], ["Si", 0.5, 0.5, 0.388], ["Si", 0.6667, 0.8333, 0.388], ["Si", 0.5, 1.0, 0.388], ["Si", 0.6667, 0.3333, 0.388], ["Si", 0.8333, 0.6667, 0.388], ["Si", 0.8333, 0.1667, 0.388], ["C", 0.1667, 0.6667, 0.3739], ["C", 0.3333, 0.0, 0.3739], ["C", 0.1667, 0.1667, 0.3739], ["C", 0.3333, 0.5, 0.3739], ["C", 0.5, 0.8333, 0.3739], ["C", 0.5, 0.3333, 0.3739], ["C", 0.6667, 0.6667, 0.3739], ["C", 0.8333, 0.0, 0.3739], ["C", 0.6667, 0.1667, 0.3739], ["C", 0.8333, 0.5, 0.3739], ["C", 0.0, 0.8333, 0.3739], ["C", 0.0, 0.3333, 0.3739], ["H", 0.1667, 0.6667, 0.3499], ["H", 0.3333, 0.0, 0.3499], ["H", 0.1667, 0.1667, 0.3499], ["H", 0.3333, 0.5, 0.3499], ["H", 0.5, 0.8333, 0.3499], ["H", 0.5, 0.3333, 0.3499], ["H", 0.6667, 0.6667, 0.3499], ["H", 0.8333, 0.0, 0.3499], ["H", 0.6667, 0.1667, 0.3499], ["H", 0.8333, 0.5, 0.3499], ["H", 0.0, 0.8333, 0.3499], ["H", 0.0, 0.3333, 0.3499], ["Si", 0.0015, 0.502, 0.0004], ["Si", 0.1693, 0.8418, 0.0004], ["Si", 0.9928, 0.9919, 0.9973], ["Si", 0.1676, 0.3382, 0.9999], ["Si", 0.3355, 0.669, 0.0011], ["Si", 0.342, 0.1697, 0.9987], ["Si", 0.4968, 0.5011, 0.0004], ["Si", 0.6654, 0.8394, 0.0001], ["Si", 0.5005, 0.0002, 0.0014], ["Si", 0.6697, 0.337, 0.0021], ["Si", 0.836, 0.6651, 0.999], ["Si", 0.8404, 0.1684, 0.0006], ["C", 0.1683, 0.671, 0.0132], ["C", 0.3372, 0.0051, 0.015], ["C", 0.1668, 0.1648, 0.0101], ["C", 0.3334, 0.5013, 0.0149], ["C", 0.4999, 0.8347, 0.0153], ["C", 0.5013, 0.3366, 0.0144], ["C", 0.6676, 0.6688, 0.0119], ["C", 0.8349, 0.9999, 0.0144], ["C", 0.6701, 0.1681, 0.0134], ["C", 0.8357, 0.5023, 0.0149], ["C", 0.9982, 0.8325, 0.0137], ["C", 0.0027, 0.3364, 0.0148], ["Si", 0.1669, 0.6675, 0.0561], ["Si", 0.3339, 0.0011, 0.0567], ["Si", 0.1663, 0.1656, 0.0551], ["Si", 0.3332, 0.5001, 0.0568], ["Si", 0.5, 0.8335, 0.057], ["Si", 0.4996, 0.3336, 0.0566], ["Si", 0.6671, 0.6672, 0.0557], ["Si", 0.834, 0.9998, 0.0564], ["Si", 0.6674, 0.1668, 0.0563], ["Si", 0.834, 0.5009, 0.0568], ["Si", 0.9992, 0.8333, 0.0561], ["Si", 0.0005, 0.3339, 0.0566], ["C", 0.1667, 0.5, 0.0703], ["C", 0.3333, 0.8333, 0.0703], ["C", 0.1667, 1.0, 0.0703], ["C", 0.3333, 0.3333, 0.0703], ["C", 0.5, 0.6667, 0.0703], ["C", 0.5, 0.1667, 0.0703], ["C", 0.6667, 0.5, 0.0703], ["C", 0.8333, 0.8333, 0.0703], ["C", 0.6667, 1.0, 0.0703], ["C", 0.8333, 0.3333, 0.0703], ["C", 0.0, 0.6667, 0.0703], ["C", 0.0, 0.1667, 0.0703], ["Si", 0.1667, 0.5, 0.1127], ["Si", 0.3333, 0.8333, 0.1127], ["Si", 0.1667, 1.0, 0.1127], ["Si", 0.3333, 0.3333, 0.1127], ["Si", 0.5, 0.6667, 0.1127], ["Si", 0.5, 0.1667, 0.1127], ["Si", 0.6667, 0.5, 0.1127], ["Si", 0.8333, 0.8333, 0.1127], ["Si", 0.6667, 1.0, 0.1127], ["Si", 0.8333, 0.3333, 0.1127], ["Si", 0.0, 0.6667, 0.1127], ["Si", 0.0, 0.1667, 0.1127], ["C", 0.1667, 0.6667, 0.1268], ["C", 0.3333, 0.0, 0.1268], ["C", 0.1667, 0.1667, 0.1268], ["C", 0.3333, 0.5, 0.1268], ["C", 0.5, 0.8333, 0.1268], ["C", 0.5, 0.3333, 0.1268], ["C", 0.6667, 0.6667, 0.1268], ["C", 0.8333, 0.0, 0.1268], ["C", 0.6667, 0.1667, 0.1268], ["C", 0.8333, 0.5, 0.1268], ["C", 0.0, 0.8333, 0.1268], ["C", 0.0, 0.3333, 0.1268], ["Si", 0.1667, 0.6667, 0.1691], ["Si", 0.3333, 0.0, 0.1691], ["Si", 0.1667, 0.1667, 0.1691], ["Si", 0.3333, 0.5, 0.1691], ["Si", 0.5, 0.8333, 0.1691], ["Si", 0.5, 0.3333, 0.1691], ["Si", 0.6667, 0.6667, 0.1691], ["Si", 0.8333, 0.0, 0.1691], ["Si", 0.6667, 0.1667, 0.1691], ["Si", 0.8333, 0.5, 0.1691], ["Si", 0.0, 0.8333, 0.1691], ["Si", 0.0, 0.3333, 0.1691], ["C", 1.0, 0.5, 0.1831], ["C", 0.1667, 0.8333, 0.1831], ["C", 0.0, 0.0, 0.1831], ["C", 0.1667, 0.3333, 0.1831], ["C", 0.3333, 0.6667, 0.1831], ["C", 0.3333, 0.1667, 0.1831], ["C", 0.5, 0.5, 0.1831], ["C", 0.6667, 0.8333, 0.1831], ["C", 0.5, 1.0, 0.1831], ["C", 0.6667, 0.3333, 0.1831], ["C", 0.8333, 0.6667, 0.1831], ["C", 0.8333, 0.1667, 0.1831], ["Si", 1.0, 0.5, 0.2255], ["Si", 0.1667, 0.8333, 0.2255], ["Si", 0.0, 0.0, 0.2255], ["Si", 0.1667, 0.3333, 0.2255], ["Si", 0.3333, 0.6667, 0.2255], ["Si", 0.3333, 0.1667, 0.2255], ["Si", 0.5, 0.5, 0.2255], ["Si", 0.6667, 0.8333, 0.2255], ["Si", 0.5, 1.0, 0.2255], ["Si", 0.6667, 0.3333, 0.2255], ["Si", 0.8333, 0.6667, 0.2255], ["Si", 0.8333, 0.1667, 0.2255], ["C", 0.1667, 0.6667, 0.2396], ["C", 0.3333, 0.0, 0.2396], ["C", 0.1667, 0.1667, 0.2396], ["C", 0.3333, 0.5, 0.2396], ["C", 0.5, 0.8333, 0.2396], ["C", 0.5, 0.3333, 0.2396], ["C", 0.6667, 0.6667, 0.2396], ["C", 0.8333, 0.0, 0.2396], ["C", 0.6667, 0.1667, 0.2396], ["C", 0.8333, 0.5, 0.2396], ["C", 0.0, 0.8333, 0.2396], ["C", 0.0, 0.3333, 0.2396], ["H", 0.1667, 0.6667, 0.2635], ["H", 0.3333, 0.0, 0.2635], ["H", 0.1667, 0.1667, 0.2635], ["H", 0.3333, 0.5, 0.2635], ["H", 0.5, 0.8333, 0.2635], ["H", 0.5, 0.3333, 0.2635], ["H", 0.6667, 0.6667, 0.2635], ["H", 0.8333, 0.0, 0.2635], ["H", 0.6667, 0.1667, 0.2635], ["H", 0.8333, 0.5, 0.2635], ["H", 0.0, 0.8333, 0.2635], ["H", 0.0, 0.3333, 0.2635], ["Al", 0.0557, 0.3559, 0.6798], ["O", 0.9827, 0.9144, 0.7133], ["Al", 0.5299, 0.3676, 0.9436], ["O", 0.477, 0.2644, 0.8613], ["Al", 0.6351, 0.779, 0.7156], ["O", 0.4289, 0.3561, 0.9104], ["O", 0.3034, 0.721, 0.7535], ["O", 0.7418, 0.2205, 0.8699], ["O", 0.1845, 0.4299, 0.9128], ["O", 0.7889, 0.8389, 0.9144], ["O", 0.9314, 0.154, 0.9135], ["O", 0.9847, 0.9959, 0.6515], ["Al", 0.3355, 0.1932, 0.8907], ["O", 0.8633, 0.3441, 0.9218], ["O", 0.7604, 0.9477, 0.7042], ["Al", 0.012, 0.3204, 0.9376], ["Al", 0.5638, 0.4336, 0.7101], ["Al", 0.1965, 0.8225, 0.8992], ["O", 0.505, 0.4897, 0.7737], ["Al", 0.3379, 0.5247, 0.9395], ["O", 0.3881, 0.3918, 0.697], ["O", 0.5037, 0.2866, 0.738], ["O", 0.4836, 0.0237, 0.7658], ["O", 0.8391, 0.7149, 0.7607], ["O", 0.0122, 0.2804, 0.7895], ["Al", 0.5873, 0.9525, 0.832], ["O", 0.8418, 0.1773, 0.6529], ["Al", 0.4908, 0.8398, 0.9394], ["O", 0.7228, 0.7306, 0.811], ["O", 0.6711, 0.3563, 0.9654], ["O", 0.9712, 0.9866, 0.7918], ["O", 0.638, 0.6326, 0.8722], ["Al", 0.7744, 0.1712, 0.9048], ["Al", 0.2954, 0.6893, 0.7135], ["O", 0.1773, 0.8801, 0.9652], ["O", 0.466, 0.704, 0.6979], ["Al", 0.317, 0.2045, 0.8322], ["O", 0.2041, 0.513, 0.6977], ["O", 0.8666, 0.1662, 0.9646], ["O", 0.9934, 0.508, 0.7613], ["Al", 0.8765, 0.7255, 0.7202], ["O", 0.4946, 0.5206, 0.6498], ["O", 0.2488, 0.0083, 0.828], ["O", 0.3295, 0.1627, 0.6504], ["Al", 0.5984, 0.4533, 0.8829], ["O", 0.2985, 0.5178, 0.8519], ["O", 0.9544, 0.6218, 0.7082], ["Al", 0.5788, 0.1675, 0.7383], ["O", 0.6792, 0.6366, 0.7144], ["O", 0.55, 0.0961, 0.8301], ["O", 0.6368, 0.8522, 0.6502], ["Al", 0.6151, 0.7673, 0.8913], ["O", 0.1717, 0.3655, 0.9635], ["Al", 0.4867, 0.8527, 0.772], ["O", 0.6518, 0.9873, 0.9166], ["O", 0.2109, 0.7646, 0.8616], ["Al", 0.7328, 0.2207, 0.6778], ["O", 0.3457, 0.669, 0.6486], ["Al", 0.3629, 0.529, 0.6731], ["Al", 0.4088, 0.0366, 0.8027], ["Al", 0.7701, 0.6589, 0.8439], ["O", 0.6884, 0.4621, 0.9171], ["O", 0.0424, 0.3212, 0.8511], ["O", 0.9973, 0.4943, 0.6519], ["O", 0.3949, 0.8436, 0.8105], ["Al", 0.1161, 0.8238, 0.8369], ["O", 0.4739, 0.4823, 0.9629], ["Al", 0.3251, 0.6976, 0.8419], ["O", 0.8455, 0.6529, 0.9615], ["O", 0.0703, 0.7379, 0.8013], ["O", 0.705, 0.3374, 0.651], ["O", 0.7188, 0.4201, 0.702], ["Al", 0.1503, 0.6531, 0.7787], ["O", 0.9005, 0.3349, 0.6997], ["Al", 0.815, 0.9936, 0.9382], ["Al", 0.8858, 0.3401, 0.7812], ["Al", 0.0018, 0.8339, 0.78], ["O", 0.3831, 0.1784, 0.9614], ["O", 0.7565, 0.289, 0.7529], ["O", 0.9483, 0.7933, 0.8478], ["Al", 0.9278, 0.0137, 0.6871], ["O", 0.2716, 0.08, 0.7001], ["O", 0.1924, 0.3606, 0.6514], ["Al", 0.8724, 0.4422, 0.7269], ["O", 0.4787, 0.9939, 0.6493], ["Al", 0.6537, 0.282, 0.8425], ["O", 0.6516, 0.9368, 0.7956], ["O", 0.5958, 0.1163, 0.7026], ["Al", 0.1577, 0.0243, 0.7305], ["O", 0.8092, 0.3117, 0.817], ["O", 0.2302, 0.2834, 0.8103], ["O", 0.5858, 0.7673, 0.7543], ["Al", 0.4782, 0.8379, 0.6675], ["O", 0.1755, 0.8563, 0.6501], ["O", 0.3386, 0.8449, 0.9222], ["Al", 0.1671, 0.4083, 0.8202], ["O", 0.1511, 0.9059, 0.7573], ["O", 0.2128, 0.1866, 0.7547], ["Al", 0.335, 0.9914, 0.9443], ["Al", 0.834, 0.4743, 0.9411], ["O", 0.0213, 0.7521, 0.9124], ["O", 0.8352, 0.6501, 0.6514], ["Al", 0.0948, 0.1745, 0.7832], ["Al", 0.3183, 0.9824, 0.6724], ["O", 0.7171, 0.4721, 0.85], ["Al", 0.1891, 0.3704, 0.8765], ["O", 0.7941, 0.0287, 0.8405], ["O", 0.9534, 0.9562, 0.9603], ["O", 0.484, 0.9863, 0.9646], ["Al", 0.9154, 0.8, 0.9335], ["O", 0.1962, 0.5777, 0.8092], ["O", 0.6577, 0.8649, 0.9641], ["O", 0.43, 0.2182, 0.7996], ["O", 0.2242, 0.2244, 0.8672], ["O", 0.2774, 0.028, 0.9075], ["Al", 0.7994, 0.9245, 0.8096], ["Al", 0.2534, 0.2227, 0.6802], ["Al", 0.4068, 0.3055, 0.7679], ["O", 0.3536, 0.6693, 0.9646], ["O", 0.3438, 0.8495, 0.6939], ["O", 0.4761, 0.6809, 0.918], ["O", 0.9875, 0.4909, 0.964], ["Al", 0.8576, 0.5214, 0.671], ["Al", 0.8622, 0.2174, 0.8428], ["O", 0.5169, 0.8105, 0.8592], ["Al", 0.6513, 0.6596, 0.7731], ["O", 0.077, 0.1961, 0.6942]]}, "structure_after_r2scan": {"lattice_angstrom": [[9.228, 5.328, 0.0], [-9.228, 5.328, 0.0], [0.0, 0.0, 44.672]], "sites_fractional": [["Si", 0.0012, 0.4999, 0.6142], ["Si", 0.1656, 0.8362, 0.6139], ["Si", 0.9948, 0.996, 0.615], ["Si", 0.1714, 0.3368, 0.6128], ["Si", 0.3329, 0.6656, 0.6114], ["Si", 0.3331, 0.1671, 0.6131], ["Si", 0.5024, 0.5051, 0.6139], ["Si", 0.6617, 0.8359, 0.6143], ["Si", 0.4951, 0.9988, 0.6115], ["Si", 0.6719, 0.3324, 0.6139], ["Si", 0.8331, 0.6647, 0.6149], ["Si", 0.8344, 0.1651, 0.6147], ["C", 0.1656, 0.6672, 0.6], ["C", 0.3318, 0.0019, 0.5984], ["C", 0.1649, 0.166, 0.6005], ["C", 0.3344, 0.5001, 0.5982], ["C", 0.497, 0.8336, 0.5981], ["C", 0.5031, 0.335, 0.601], ["C", 0.669, 0.6704, 0.6005], ["C", 0.8318, 0.9996, 0.6001], ["C", 0.6668, 0.1645, 0.5999], ["C", 0.8346, 0.4994, 0.5995], ["C", 0.9978, 0.8321, 0.6001], ["C", 0.0014, 0.3331, 0.6005], ["Si", 0.166, 0.6668, 0.5575], ["Si", 0.3328, 0.0003, 0.5568], ["Si", 0.166, 0.1664, 0.5576], ["Si", 0.3335, 0.5, 0.5567], ["Si", 0.4996, 0.8335, 0.5566], ["Si", 0.5012, 0.334, 0.5578], ["Si", 0.6676, 0.668, 0.5579], ["Si", 0.8329, 0.9999, 0.5577], ["Si", 0.667, 0.1663, 0.5573], ["Si", 0.8338, 0.5003, 0.5574], ["Si", 0.9992, 0.8331, 0.5578], ["Si", 0.0002, 0.3332, 0.5576], ["C", 0.1667, 0.5, 0.5431], ["C", 0.3333, 0.8333, 0.5431], ["C", 0.1667, 1.0, 0.5431], ["C", 0.3333, 0.3333, 0.5431], ["C", 0.5, 0.6667, 0.5431], ["C", 0.5, 0.1667, 0.5431], ["C", 0.6667, 0.5, 0.5431], ["C", 0.8333, 0.8333, 0.5431], ["C", 0.6667, 1.0, 0.5431], ["C", 0.8333, 0.3333, 0.5431], ["C", 0.0, 0.6667, 0.5431], ["C", 0.0, 0.1667, 0.5431], ["Si", 0.1667, 0.5, 0.5007], ["Si", 0.3333, 0.8333, 0.5007], ["Si", 0.1667, 1.0, 0.5007], ["Si", 0.3333, 0.3333, 0.5007], ["Si", 0.5, 0.6667, 0.5007], ["Si", 0.5, 0.1667, 0.5007], ["Si", 0.6667, 0.5, 0.5007], ["Si", 0.8333, 0.8333, 0.5007], ["Si", 0.6667, 1.0, 0.5007], ["Si", 0.8333, 0.3333, 0.5007], ["Si", 0.0, 0.6667, 0.5007], ["Si", 0.0, 0.1667, 0.5007], ["C", 0.1667, 0.6667, 0.4866], ["C", 0.3333, 0.0, 0.4866], ["C", 0.1667, 0.1667, 0.4866], ["C", 0.3333, 0.5, 0.4866], ["C", 0.5, 0.8333, 0.4866], ["C", 0.5, 0.3333, 0.4866], ["C", 0.6667, 0.6667, 0.4866], ["C", 0.8333, 0.0, 0.4866], ["C", 0.6667, 0.1667, 0.4866], ["C", 0.8333, 0.5, 0.4866], ["C", 0.0, 0.8333, 0.4866], ["C", 0.0, 0.3333, 0.4866], ["Si", 0.1667, 0.6667, 0.4444], ["Si", 0.3333, 0.0, 0.4444], ["Si", 0.1667, 0.1667, 0.4444], ["Si", 0.3333, 0.5, 0.4444], ["Si", 0.5, 0.8333, 0.4444], ["Si", 0.5, 0.3333, 0.4444], ["Si", 0.6667, 0.6667, 0.4444], ["Si", 0.8333, 0.0, 0.4444], ["Si", 0.6667, 0.1667, 0.4444], ["Si", 0.8333, 0.5, 0.4444], ["Si", 0.0, 0.8333, 0.4444], ["Si", 0.0, 0.3333, 0.4444], ["C", 1.0, 0.5, 0.4304], ["C", 0.1667, 0.8333, 0.4304], ["C", 0.0, 0.0, 0.4304], ["C", 0.1667, 0.3333, 0.4304], ["C", 0.3333, 0.6667, 0.4304], ["C", 0.3333, 0.1667, 0.4304], ["C", 0.5, 0.5, 0.4304], ["C", 0.6667, 0.8333, 0.4304], ["C", 0.5, 1.0, 0.4304], ["C", 0.6667, 0.3333, 0.4304], ["C", 0.8333, 0.6667, 0.4304], ["C", 0.8333, 0.1667, 0.4304], ["Si", 1.0, 0.5, 0.388], ["Si", 0.1667, 0.8333, 0.388], ["Si", 0.0, 0.0, 0.388], ["Si", 0.1667, 0.3333, 0.388], ["Si", 0.3333, 0.6667, 0.388], ["Si", 0.3333, 0.1667, 0.388], ["Si", 0.5, 0.5, 0.388], ["Si", 0.6667, 0.8333, 0.388], ["Si", 0.5, 1.0, 0.388], ["Si", 0.6667, 0.3333, 0.388], ["Si", 0.8333, 0.6667, 0.388], ["Si", 0.8333, 0.1667, 0.388], ["C", 0.1667, 0.6667, 0.3739], ["C", 0.3333, 0.0, 0.3739], ["C", 0.1667, 0.1667, 0.3739], ["C", 0.3333, 0.5, 0.3739], ["C", 0.5, 0.8333, 0.3739], ["C", 0.5, 0.3333, 0.3739], ["C", 0.6667, 0.6667, 0.3739], ["C", 0.8333, 0.0, 0.3739], ["C", 0.6667, 0.1667, 0.3739], ["C", 0.8333, 0.5, 0.3739], ["C", 0.0, 0.8333, 0.3739], ["C", 0.0, 0.3333, 0.3739], ["H", 0.1667, 0.6667, 0.3499], ["H", 0.3333, 0.0, 0.3499], ["H", 0.1667, 0.1667, 0.3499], ["H", 0.3333, 0.5, 0.3499], ["H", 0.5, 0.8333, 0.3499], ["H", 0.5, 0.3333, 0.3499], ["H", 0.6667, 0.6667, 0.3499], ["H", 0.8333, 0.0, 0.3499], ["H", 0.6667, 0.1667, 0.3499], ["H", 0.8333, 0.5, 0.3499], ["H", 0.0, 0.8333, 0.3499], ["H", 0.0, 0.3333, 0.3499], ["Si", 0.9991, 0.4983, 0.9999], ["Si", 0.167, 0.8378, 1.0], ["Si", 0.9916, 0.9891, 0.9971], ["Si", 0.1656, 0.3352, 0.9997], ["Si", 0.3335, 0.6658, 0.0008], ["Si", 0.3396, 0.1659, 0.9983], ["Si", 0.495, 0.4979, 1.0], ["Si", 0.6636, 0.8362, 0.9998], ["Si", 0.4983, 0.9968, 0.001], ["Si", 0.6674, 0.3333, 0.0017], ["Si", 0.834, 0.6619, 0.9987], ["Si", 0.8382, 0.1649, 0.0002], ["C", 0.1662, 0.6674, 0.0129], ["C", 0.335, 0.0015, 0.0148], ["C", 0.1653, 0.1624, 0.0098], ["C", 0.3319, 0.4984, 0.0147], ["C", 0.4982, 0.8317, 0.0151], ["C", 0.4992, 0.3333, 0.0141], ["C", 0.6658, 0.6658, 0.0116], ["C", 0.8333, 0.9971, 0.0142], ["C", 0.668, 0.1649, 0.0131], ["C", 0.8335, 0.499, 0.0146], ["C", 0.9966, 0.8295, 0.0135], ["C", 0.0003, 0.3331, 0.0146], ["Si", 0.1667, 0.6672, 0.0559], ["Si", 0.3338, 0.0008, 0.0565], ["Si", 0.1661, 0.1653, 0.0549], ["Si", 0.3331, 0.4998, 0.0566], ["Si", 0.4997, 0.8333, 0.0567], ["Si", 0.4994, 0.3333, 0.0564], ["Si", 0.6669, 0.6669, 0.0555], ["Si", 0.8338, 0.9994, 0.0562], ["Si", 0.6672, 0.1664, 0.0561], ["Si", 0.8339, 0.5006, 0.0565], ["Si", 0.999, 0.8328, 0.0559], ["Si", 0.0003, 0.3336, 0.0564], ["C", 0.1667, 0.5, 0.0703], ["C", 0.3333, 0.8333, 0.0703], ["C", 0.1667, 1.0, 0.0703], ["C", 0.3333, 0.3333, 0.0703], ["C", 0.5, 0.6667, 0.0703], ["C", 0.5, 0.1667, 0.0703], ["C", 0.6667, 0.5, 0.0703], ["C", 0.8333, 0.8333, 0.0703], ["C", 0.6667, 1.0, 0.0703], ["C", 0.8333, 0.3333, 0.0703], ["C", 0.0, 0.6667, 0.0703], ["C", 0.0, 0.1667, 0.0703], ["Si", 0.1667, 0.5, 0.1127], ["Si", 0.3333, 0.8333, 0.1127], ["Si", 0.1667, 1.0, 0.1127], ["Si", 0.3333, 0.3333, 0.1127], ["Si", 0.5, 0.6667, 0.1127], ["Si", 0.5, 0.1667, 0.1127], ["Si", 0.6667, 0.5, 0.1127], ["Si", 0.8333, 0.8333, 0.1127], ["Si", 0.6667, 1.0, 0.1127], ["Si", 0.8333, 0.3333, 0.1127], ["Si", 0.0, 0.6667, 0.1127], ["Si", 0.0, 0.1667, 0.1127], ["C", 0.1667, 0.6667, 0.1268], ["C", 0.3333, 0.0, 0.1268], ["C", 0.1667, 0.1667, 0.1268], ["C", 0.3333, 0.5, 0.1268], ["C", 0.5, 0.8333, 0.1268], ["C", 0.5, 0.3333, 0.1268], ["C", 0.6667, 0.6667, 0.1268], ["C", 0.8333, 0.0, 0.1268], ["C", 0.6667, 0.1667, 0.1268], ["C", 0.8333, 0.5, 0.1268], ["C", 0.0, 0.8333, 0.1268], ["C", 0.0, 0.3333, 0.1268], ["Si", 0.1667, 0.6667, 0.1691], ["Si", 0.3333, 0.0, 0.1691], ["Si", 0.1667, 0.1667, 0.1691], ["Si", 0.3333, 0.5, 0.1691], ["Si", 0.5, 0.8333, 0.1691], ["Si", 0.5, 0.3333, 0.1691], ["Si", 0.6667, 0.6667, 0.1691], ["Si", 0.8333, 0.0, 0.1691], ["Si", 0.6667, 0.1667, 0.1691], ["Si", 0.8333, 0.5, 0.1691], ["Si", 0.0, 0.8333, 0.1691], ["Si", 0.0, 0.3333, 0.1691], ["C", 1.0, 0.5, 0.1831], ["C", 0.1667, 0.8333, 0.1831], ["C", 0.0, 0.0, 0.1831], ["C", 0.1667, 0.3333, 0.1831], ["C", 0.3333, 0.6667, 0.1831], ["C", 0.3333, 0.1667, 0.1831], ["C", 0.5, 0.5, 0.1831], ["C", 0.6667, 0.8333, 0.1831], ["C", 0.5, 1.0, 0.1831], ["C", 0.6667, 0.3333, 0.1831], ["C", 0.8333, 0.6667, 0.1831], ["C", 0.8333, 0.1667, 0.1831], ["Si", 1.0, 0.5, 0.2255], ["Si", 0.1667, 0.8333, 0.2255], ["Si", 0.0, 0.0, 0.2255], ["Si", 0.1667, 0.3333, 0.2255], ["Si", 0.3333, 0.6667, 0.2255], ["Si", 0.3333, 0.1667, 0.2255], ["Si", 0.5, 0.5, 0.2255], ["Si", 0.6667, 0.8333, 0.2255], ["Si", 0.5, 1.0, 0.2255], ["Si", 0.6667, 0.3333, 0.2255], ["Si", 0.8333, 0.6667, 0.2255], ["Si", 0.8333, 0.1667, 0.2255], ["C", 0.1667, 0.6667, 0.2396], ["C", 0.3333, 0.0, 0.2396], ["C", 0.1667, 0.1667, 0.2396], ["C", 0.3333, 0.5, 0.2396], ["C", 0.5, 0.8333, 0.2396], ["C", 0.5, 0.3333, 0.2396], ["C", 0.6667, 0.6667, 0.2396], ["C", 0.8333, 0.0, 0.2396], ["C", 0.6667, 0.1667, 0.2396], ["C", 0.8333, 0.5, 0.2396], ["C", 0.0, 0.8333, 0.2396], ["C", 0.0, 0.3333, 0.2396], ["H", 0.1667, 0.6667, 0.2635], ["H", 0.3333, 0.0, 0.2635], ["H", 0.1667, 0.1667, 0.2635], ["H", 0.3333, 0.5, 0.2635], ["H", 0.5, 0.8333, 0.2635], ["H", 0.5, 0.3333, 0.2635], ["H", 0.6667, 0.6667, 0.2635], ["H", 0.8333, 0.0, 0.2635], ["H", 0.6667, 0.1667, 0.2635], ["H", 0.8333, 0.5, 0.2635], ["H", 0.0, 0.8333, 0.2635], ["H", 0.0, 0.3333, 0.2635], ["Al", 0.0534, 0.3495, 0.6792], ["O", 0.9811, 0.905, 0.7126], ["Al", 0.5267, 0.3617, 0.9434], ["O", 0.4738, 0.2546, 0.8609], ["Al", 0.6325, 0.7701, 0.7152], ["O", 0.4265, 0.3481, 0.9099], ["O", 0.3015, 0.7129, 0.7531], ["O", 0.74, 0.2128, 0.8697], ["O", 0.182, 0.4242, 0.9125], ["O", 0.788, 0.834, 0.9141], ["O", 0.9302, 0.1486, 0.9134], ["O", 0.9834, 0.9912, 0.6511], ["Al", 0.3328, 0.1846, 0.8903], ["O", 0.8614, 0.3393, 0.9213], ["O", 0.7594, 0.9392, 0.7042], ["Al", 0.0095, 0.3157, 0.9376], ["Al", 0.5607, 0.4247, 0.7099], ["Al", 0.1939, 0.8137, 0.8988], ["O", 0.5018, 0.4791, 0.7731], ["Al", 0.3348, 0.5198, 0.9395], ["O", 0.3864, 0.3853, 0.6965], ["O", 0.5004, 0.2762, 0.7375], ["O", 0.4822, 0.0141, 0.7655], ["O", 0.8356, 0.7052, 0.7601], ["O", 0.0093, 0.2705, 0.7893], ["Al", 0.5838, 0.9418, 0.832], ["O", 0.8403, 0.1727, 0.6521], ["Al", 0.489, 0.8344, 0.9393], ["O", 0.7181, 0.72, 0.8106], ["O", 0.6681, 0.3509, 0.965], ["O", 0.9673, 0.9754, 0.7913], ["O", 0.6346, 0.6238, 0.8719], ["Al", 0.7732, 0.1654, 0.9047], ["Al", 0.293, 0.6824, 0.713], ["O", 0.1743, 0.8738, 0.9648], ["O", 0.464, 0.6977, 0.6974], ["Al", 0.3126, 0.1923, 0.8317], ["O", 0.2022, 0.5062, 0.6972], ["O", 0.8645, 0.1614, 0.9642], ["O", 0.992, 0.4977, 0.7607], ["Al", 0.8739, 0.7162, 0.7197], ["O", 0.4932, 0.5163, 0.6495], ["O", 0.2447, 0.9962, 0.8273], ["O", 0.3276, 0.1573, 0.6501], ["Al", 0.5951, 0.4443, 0.8824], ["O", 0.2955, 0.5078, 0.8517], ["O", 0.9524, 0.6131, 0.7079], ["Al", 0.5764, 0.1578, 0.7379], ["O", 0.6767, 0.6279, 0.7137], ["O", 0.5475, 0.0859, 0.8298], ["O", 0.6363, 0.8488, 0.6498], ["Al", 0.6131, 0.7592, 0.8911], ["O", 0.1689, 0.3614, 0.9633], ["Al", 0.4848, 0.8429, 0.7719], ["O", 0.6506, 0.9814, 0.9163], ["O", 0.2065, 0.7536, 0.8613], ["Al", 0.7299, 0.213, 0.677], ["O", 0.3454, 0.6644, 0.6483], ["Al", 0.3609, 0.523, 0.6726], ["Al", 0.4064, 0.0256, 0.8024], ["Al", 0.7655, 0.6488, 0.8434], ["O", 0.685, 0.4538, 0.9166], ["O", 0.0401, 0.3117, 0.8509], ["O", 0.9949, 0.4885, 0.6515], ["O", 0.3925, 0.8328, 0.8103], ["Al", 0.1116, 0.8122, 0.8364], ["O", 0.4713, 0.4772, 0.9625], ["Al", 0.3217, 0.6872, 0.8417], ["O", 0.843, 0.6477, 0.9612], ["O", 0.0669, 0.7268, 0.8008], ["O", 0.7025, 0.3312, 0.6506], ["O", 0.716, 0.4124, 0.7016], ["Al", 0.148, 0.6428, 0.7783], ["O", 0.8976, 0.328, 0.6988], ["Al", 0.8133, 0.9882, 0.9382], ["Al", 0.8833, 0.3305, 0.7808], ["Al", 0.9986, 0.8231, 0.7795], ["O", 0.3799, 0.172, 0.9609], ["O", 0.7544, 0.2794, 0.7524], ["O", 0.9437, 0.7828, 0.8468], ["Al", 0.9263, 0.0062, 0.6868], ["O", 0.269, 0.0728, 0.6999], ["O", 0.1906, 0.3554, 0.6509], ["Al", 0.8699, 0.4332, 0.7265], ["O", 0.4768, 0.9885, 0.6489], ["Al", 0.6508, 0.2717, 0.8421], ["O", 0.649, 0.9259, 0.7957], ["O", 0.5942, 0.1077, 0.7021], ["Al", 0.1551, 0.015, 0.7302], ["O", 0.8064, 0.3021, 0.8166], ["O", 0.2272, 0.273, 0.81], ["O", 0.5819, 0.7566, 0.7538], ["Al", 0.4774, 0.8329, 0.6671], ["O", 0.1749, 0.8524, 0.6497], ["O", 0.3371, 0.8386, 0.9217], ["Al", 0.1647, 0.3982, 0.82], ["O", 0.1472, 0.8949, 0.7566], ["O", 0.2096, 0.1766, 0.7545], ["Al", 0.3317, 0.9843, 0.944], ["Al", 0.8308, 0.4683, 0.9409], ["O", 0.0185, 0.7461, 0.9119], ["O", 0.8329, 0.6442, 0.6512], ["Al", 0.0912, 0.1641, 0.783], ["Al", 0.3171, 0.9768, 0.6721], ["O", 0.712, 0.4617, 0.8492], ["Al", 0.1863, 0.3615, 0.8764], ["O", 0.7909, 0.0198, 0.8403], ["O", 0.9524, 0.9522, 0.9601], ["O", 0.4814, 0.981, 0.9641], ["Al", 0.9143, 0.7953, 0.9335], ["O", 0.1947, 0.5675, 0.8087], ["O", 0.6558, 0.8604, 0.9638], ["O", 0.4264, 0.2069, 0.7992], ["O", 0.2217, 0.2156, 0.8668], ["O", 0.2756, 0.0192, 0.9069], ["Al", 0.7969, 0.9144, 0.8097], ["Al", 0.2509, 0.2158, 0.6799], ["Al", 0.4036, 0.2948, 0.7674], ["O", 0.3513, 0.6652, 0.9643], ["O", 0.3421, 0.843, 0.6935], ["O", 0.4737, 0.6751, 0.9178], ["O", 0.9846, 0.4859, 0.9635], ["Al", 0.8549, 0.5147, 0.6706], ["Al", 0.8598, 0.2087, 0.8425], ["O", 0.5139, 0.799, 0.8589], ["Al", 0.6477, 0.6492, 0.7726], ["O", 0.0741, 0.1892, 0.6938]]}, "definitions": "The barrier for holes is the channel's valence edge less the insulator's, and that for electrons is the insulator's conduction edge less the channel's. By our own rule, the glass's valence edge passes over one filled level for every 20 anions, which in oxides usually puts it 0.2 to 0.7 eV under the highest, and with nitrogen can put it further. Its conduction edge passes over up to as many empty levels that are spread over fewer than ten atoms.", "notes_on_the_results": {"known_limit": "Against 12 measured cases on GaN and SiC, ten of this method's conduction edges were within about 0.8 eV, as often high as low. MgO's was about 3 eV too low, and that of an oxide of Al and Ti 1.5 eV too high. So a change in the barrier for electrons between insulators was no better than predicting none. ", "why_null": "The main method's barriers for electrons are left null, as their mean misses the measurements on this pair by over 1 eV. The main method's barriers for holes are left null, as their mean misses the measurements on this pair by over 1 eV."}, "run_times": ["r²SCAN and HSE06 on the channel's crystal (8 atoms): 8 s on 16 vCPUs (Intel Xeon).", "melt, quench and vibrations of the glass with PET-MAD, 6 runs (125 atoms): 1,840 to 2,189 s each on 4 vCPUs (Intel Xeon).", "r²SCAN relaxation of the glass in the DFT code, 6 runs (125 atoms): 111 to 282 s each on 16 vCPUs (AMD EPYC, Intel Xeon).", "levels of the glass in the DFT code, once with HSE06 and twice with dielectric-dependent PBE0, 6 runs (125 atoms): 141 to 354 s each on 16 vCPUs (AMD EPYC, Intel Xeon).", "melt and quench of the insulator on the channel with PET-MAD, 10 runs (295 atoms): 689 to 2,245 s each on 16 vCPUs (AMD EPYC, Intel Xeon).", "r²SCAN relaxation of the stack in the DFT code, 10 runs (391 atoms): 114 to 280 s each on 16 vCPUs (AMD EPYC, Intel Xeon)."]}